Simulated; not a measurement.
{"series": "Interstitials at the 30° Shockley partial (In core) in InP", "what_changes": "the defect", "about": "These values are gathered from the members' own records, and the series may have further members that aren't given here. A pair of members is compared in the methods that have both. The methods disagree on it if two put it in opposite orders, each by more than any stated margin, and it's otherwise too close to tell if one is within that margin. Signs are counted likewise. A percentage is null where the mean size is within the margin. Agreement between methods doesn't show that they're right.", "quantities": [{"quantity": "the binding energy at the best place found, with the Fermi level at mid-gap unless a note says otherwise, in eV (positive for attraction)", "methods_and_checks": ["Plane-wave PAW DFT, on periodic arrays of dislocations 1 to 4 nm apart. r²SCAN relaxed the structures, and the other methods are single points. This kind of calculation missed its small check against measurements. In Si, r²SCAN binds neutral O 44% and neutral B 90% more strongly than measured, and neutral Au 53% more weakly, though measurements average over sites. A weaker check of sites, mostly against images of nitride alloys, passed with 9 of 10: in eight cases in GaN, AlN and diamond (four from one experiment) r²SCAN puts the solute on the observed side of the core, as its size alone would, and in GaN it picks the dislocation that gathers more Al, but not the one that gathers more Mg. Binding energies in other hosts, and the charge levels, are unchecked."], "members": [{"member": "H", "note": "Its charge is +1 at the core and +1 in the perfect crystal. Its Fermi level is 65% of the way up the gap. Its record lists doubts.", "r²SCAN": 1.27, "HSE06": 1.23, "dielectric-dependent r²SCAN hybrid": 1.29}, {"member": "Li", "note": "Its charge is +1 at the core and +1 in the perfect crystal. Its Fermi level is 65% of the way up the gap. Its record lists doubts.", "r²SCAN": 0.36, "HSE06": 0.33, "dielectric-dependent r²SCAN hybrid": 0.35}, {"member": "Be", "note": "Its charge is +2 at the core and +2 in the perfect crystal. Its Fermi level is 65% of the way up the gap. Its record lists doubts.", "r²SCAN": 1.11, "HSE06": 1.07, "dielectric-dependent r²SCAN hybrid": 1.05}, {"member": "O", "note": "Its Fermi level is 65% of the way up the gap. Its record lists doubts.", "r²SCAN": 0.68, "HSE06": 0.71, "dielectric-dependent r²SCAN hybrid": 0.7}, {"member": "F", "note": "Its charge is +1 at the core and −1 in the perfect crystal. Its Fermi level is 65% of the way up the gap. Its record lists doubts.", "r²SCAN": 1.39, "HSE06": 1.57, "dielectric-dependent r²SCAN hybrid": 1.36}, {"member": "Ni", "note": "Its charge is +1 at the core and +1 in the perfect crystal. Its Fermi level is 65% of the way up the gap. Its record lists doubts.", "r²SCAN": 0.42, "HSE06": 0.41, "dielectric-dependent r²SCAN hybrid": 0.42}, {"member": "Cu", "note": "Its charge is +1 at the core and +1 in the perfect crystal. Its Fermi level is 65% of the way up the gap. Its record lists doubts.", "r²SCAN": 0.42, "HSE06": 0.41, "dielectric-dependent r²SCAN hybrid": 0.43}], "agreement": {"margin": 0.03, "all methods": {"on_each_member's_sign": {"agree": 7, "disagree": 0}, "on_each_pair's_order": {"agree": 20, "disagree": 0, "too_close_to_tell": 1}}, "HSE06 against r²SCAN": {"on_each_member's_sign": {"agree": 7, "disagree": 0}, "on_each_pair's_order": {"agree": 20, "disagree": 0, "too_close_to_tell": 1}, "mean_difference": 0.0114, "mean_absolute_difference_as_percent_of_the_mean_size": 6.0, "mean_absolute_difference_in_changes_between_members_as_percent_of_their_mean_size": 15.0}, "dielectric-dependent r²SCAN hybrid against r²SCAN": {"on_each_member's_sign": {"agree": 7, "disagree": 0}, "on_each_pair's_order": {"agree": 20, "disagree": 0, "too_close_to_tell": 1}, "mean_difference": -0.00714, "mean_absolute_difference_as_percent_of_the_mean_size": 2.7, "mean_absolute_difference_in_changes_between_members_as_percent_of_their_mean_size": 6.6}}}]}